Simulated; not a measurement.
{"formula": "C2H3CuN4S", "space_group": "P2_1/c", "property": "Seebeck coefficient against doping and temperature", "of": {"carriers": "electrons"}, "method": {"name": "Boltzmann equation at a constant relaxation time, on r²SCAN's bands with spin–orbit coupling and without rVV10", "program": "The DFT code and BoltzTraP2 26.3.1", "known_error": "In our only tests with gaps over 1 eV in r²SCAN, on three oxides and TiCoSb, whose gaps reach 2.2 eV, it fell short of all 14 measured coefficients, typically by a third. Our checks add no k-points between the lines that a note describes, so a value can occasionally be off by several times what they show, above all where many bands cross near an edge, as in a supercell."}, "notes": ["Each mass is that of one parabolic band with as many electrons and the same conductivity or Seebeck coefficient.", "The values without an axis are for grains of all orientations side by side. In so low a symmetry the axes are the conductivity's principal ones, which are found anew at each doping and temperature.", "While one sign of carrier conducts, the coefficient depends on how the relaxation time changes with energy, and not on its length. The second set of values has scattering in proportion to the density of states, which in doped crystals missed measurements by more, nearly always falling short, and sometimes had the wrong sign.", "Doping only moves the Fermi level in the static crystal's bands, which is crude at 10²¹ per cm³. Phonon drag and polarons are left out, and whether the crystal can be so doped or so heated isn't calculated.", "The remaining notes are on the crystal's structure and ground state.", "r²SCAN+rVV10 puts Cu's and Ag's filled d levels too high, so such a compound's gap is typically 0.6 to 1.1 eV too narrow, and can close."], "caution": "Some of these results are doubtful; see the notes after them.", "structure": {"cell": {"a": 8.516, "b": 4.867, "c": 11.864, "beta": 113.51}, "sites": [["Cu", "4e", 0.0162, 0.0057, 0.3436], ["C", "4e", 0.2009, 0.498, 0.6498], ["C", "4e", 0.4381, 0.2397, 0.6164], ["N", "4e", 0.1067, 0.7169, 0.5932], ["N", "4e", 0.1546, 0.7161, 0.0005], ["N", "4e", 0.274, 0.6232, 0.4986], ["N", "4e", 0.3054, 0.0551, 0.091], ["H", "4e", 0.42, 0.1361, 0.5309], ["H", "4e", 0.4251, 0.0945, 0.6817], ["H", "4e", 0.4364, 0.662, 0.3468], ["S", "4e", 0.1938, 0.1953, 0.2693]], "relaxed_in": "r²SCAN+rVV10", "starting_structure": "a measured one from the Crystallography Open Database"}, "values": {"net_doping_per_cm3": [1e+18, 1e+19, 1e+20, 1e+21], "seebeck_coefficient_microvolt_per_K": {"300 K": [-770, -572, -373, -170], "600 K": [-808, -610, -411, -210], "900 K": [-826, -628, -429, -228]}, "seebeck_coefficient_with_scattering_by_density_of_states_microvolt_per_K": {"300 K": [-791, -593, -394, -189], "600 K": [-808, -609, -410, -205], "900 K": [-821, -623, -424, -221]}, "seebeck_coefficient_by_axis_microvolt_per_K": {"best conducting": {"300 K": [-777, -578, -379, -174], "600 K": [-808, -609, -411, -208], "900 K": [-824, -626, -427, -225]}, "second": {"300 K": [-727, -528, -330, -136], "600 K": [-801, -603, -405, -214], "900 K": [-834, -636, -438, -241]}, "third": {"300 K": [-790, -591, -392, -190], "600 K": [-831, -633, -434, -228], "900 K": [-838, -640, -441, -238]}}, "conductivity_over_relaxation_time_1e18_per_ohm_m_s": {"300 K": [0.0028, 0.028, 0.27, 2.6], "600 K": [0.0022, 0.022, 0.22, 2.1], "900 K": [0.0018, 0.018, 0.18, 1.7]}, "conductivity_over_relaxation_time_by_axis_1e18_per_ohm_m_s": {"best conducting": {"300 K": [0.0066, 0.066, 0.66, 6.5], "600 K": [0.0055, 0.055, 0.54, 5.2], "900 K": [0.0043, 0.043, 0.43, 4.1]}, "second": {"300 K": [0.0012, 0.012, 0.12, 0.98], "600 K": [0.00081, 0.0081, 0.08, 0.75], "900 K": [0.00065, 0.0065, 0.065, 0.62]}, "third": {"300 K": [0.00042, 0.0042, 0.042, 0.41], "600 K": [0.00041, 0.0041, 0.041, 0.4], "900 K": [0.00036, 0.0036, 0.036, 0.34]}}, "fermi_level_above_the_conduction_band_bottom_eV": {"300 K": [-0.19, -0.13, -0.07, 0.0], "600 K": [-0.41, -0.29, -0.17, -0.04], "900 K": [-0.64, -0.46, -0.28, -0.09]}, "conductivity_mass_in_electron_masses": {"300 K": [10, 10, 10, 11], "600 K": [13, 13, 13, 13], "900 K": [16, 16, 16, 17]}, "seebeck_mass_in_electron_masses": {"300 K": [8.5, 8.5, 8.4, 7.4], "600 K": [5.7, 5.7, 5.7, 5.2], "900 K": [4.4, 4.4, 4.4, 4.1]}, "highest_power_factor_over_relaxation_time_1e10_W_per_m_K2_s": {"300 K": 7.7, "600 K": 9.4, "900 K": 8.7}, "doping_at_that_power_factor_per_cm3": {"300 K": 8e+20, "600 K": 1e+21, "900 K": 1e+21}, "seebeck_coefficient_at_that_power_factor_microvolt_per_K": {"300 K": -188, "600 K": -210, "900 K": -228}, "gap_of_these_bands_eV": 2.24}, "ground_state": {"method": "r²SCAN+rVV10", "program": "dft", "energy_above_hull_meV_per_atom": 286, "magnetic_order": "none"}, "notes_on_the_results": {"notes": ["The electrons are so heavy that they may hop rather than move in bands, which the calculation assumes.", "The bands have a gap of 2.24 eV, against a gap of 2.25 eV without spin–orbit coupling.", "Within 0.3 eV of their bottom, the conduction bands have minima at the zone-boundary point k = (0, 0.5, 0) (one valley, shared by 2 bands) and at the zone-boundary point k = (0.5, 0.5, −0.5) (one valley, shared by 2 bands, 0.12 eV higher). Here k is in the reciprocal axes of the conventional cell. Valleys with a barrier of under 15 meV between them count as one. Where two bands cross, the interpolation can make the crossing look like a valley.", "The sums count the calculated bands' states within 1.2 eV of the band edges, with BoltzTraP2's limit on the Fermi function's argument (fd._FD_XMAX) set to 60. For the second set, our script finds the mean squared velocity at each energy in bins of 0.005 meV, on up to eight randomly shifted k-meshes.", "BoltzTraP2 interpolated the bands from 150 k-points that symmetry leaves distinct, and misses further points near the edges by about 2 meV. The crystal's lattice planes lie up to 10.9 Å apart, so each k-point near a band edge was put on a line of 12 across the zone, at right angles to those planes. As a check, the sums were repeated with lines of half as many, and with a Fourier series that is smoother from one line to the next, each time with other random shifts. That changes the given tables of Seebeck coefficients and conductivities by 5% or less, with a coefficient's size taken as at least 86 μV/K and at most 500.", "The highest power factor is sought among the dopings of 10¹⁷ to 10²¹ per cm³ that give the coefficient the carriers' own sign, and leave the Fermi level within 0.5 eV of the gap. At 600 and 900 K it is still rising at one of those limits.", "The remaining notes are on the crystal's structure and ground state.", "Its volume ends 6% smaller than in the measured structure from which it began. The calculation leaves out thermal and zero-point expansion."]}, "run_times": {"this_property": ["r²SCAN single point (44 atoms, 24 k-points): 13 s on 4 vCPUs (AMD EPYC).", "r²SCAN single point (44 atoms, 96 k-points): 25 s on 16 vCPUs (AMD EPYC).", "r²SCAN single point with band energies, 2 runs (44 atoms, 24 k-points): 14 s (bands at 41 k-points) and 19 s (bands at 57 k-points) on 16 vCPUs (AMD EPYC).", "r²SCAN+SOC single point with band energies, 2 runs (44 atoms, 24 k-points): 52 s (bands at 33 k-points) and 52 s (bands at 45 k-points) on 16 vCPUs (Intel Xeon).", "r²SCAN+SOC single point with band energies (44 atoms, 24 k-points, bands at 118 k-points): 5.7 min on 16 vCPUs (Intel Xeon).", "BoltzTraP2, band interpolation and Boltzmann transport, 3 runs (44 atoms, 23 bands): from 14 s (78 irreducible k-points) to 18 s (150 irreducible k-points) on 4 vCPUs (AMD EPYC), summing to 47 s.", "BoltzTraP2, band interpolation and search for valleys (44 atoms, 23 bands, 38 irreducible k-points): 2 s on 4 vCPUs (Intel Xeon).", "Together these used 2.3 vCPU-hours."]}}